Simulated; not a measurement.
{"material": "amorphous Ga₂₃La₂₂Te₅₅ oxide", "nominal_atomic_percent": {"Ga": 8.29, "La": 7.93, "O": 63.96, "Te": 19.82}, "how_its_cells_were_made": "The learned potential PET-MAD-S 1.6 cooled 6 melts of about 99 atoms (starting temperature 3300 to 3900 K) at 73 to 86 K/ps, with its pressure corrected to DFT's, to 45% of their starting temperature, and then to 300 K in a few ps. VASP, in r²SCAN+rVV10 without spin, then relaxed each glass's atoms and volume at 0 K. Springs kept the hot anions from pairing. So fast a quench leaves more disorder than a real glass has, and the composition may really crystallise or unmix.", "cells": 6, "density": {"method": "The volume that VASP's r²SCAN+rVV10 gave after the learned potential's quench.", "known_error": "It was 4% from the measured density (root mean square) in 45 oxide glasses and dense films.", "g_per_cm3": 5.53}, "thermal_conductivity": {"method": "Calculated by the harmonic theory of Allen and Feldman, in r²SCAN+rVV10 without spin, by our plane-wave PAW DFT code. That relaxed each cell's atoms again at its volume, to 0.003 eV/Å, and found its force constants by perturbation theory, at 500 eV and Γ. They were interpolated to 4×4×4 wavevectors, with the long-ranged forces of the Born charges. A mode's diffusivity sums its couplings to the others by the heat flux, and we gave that sum's delta function a Gaussian's standard deviation of 0.88 to 0.93 meV, which is four spacings of the lower half of the modes. The modes have Bose–Einstein statistics, and the structure is frozen at every temperature. Anharmonicity, the long free paths of sound waves, any electrons' heat and a film's interfaces are left out.", "known_error": "It usually reads low, and it failed its check on films. For about 55 bulk oxide glasses at room temperature, it gave a median 0.8 of the measured value, and 0.65 to 1.1 for eight in ten. About a quarter of those were measured as diffusivities, which we multiplied by our own heat capacities. For 19 oxide and nitride films the median was 0.8 too, but that range was 0.5 to 1.6, and it predicted the changes between one laboratory's films no better than assuming none. In–Zn and In–Ga–Zn oxides read 0.45 to 0.75, and no oxide of Hf or Zr could be checked. Other temperatures are nearly unchecked, and the cold values can be much lower still, as Si₃N₄'s was at 100 K.", "numerical_tests": "In tests on three to fourteen oxide cells each, other k-points, a higher cutoff or HSE06 moved the value at 300 K by under 2%. Twice the atoms moved Al₂O₃'s by 2%, and SiO₂'s by −1 ± 8%. VASP's force constants, with our own sum, agreed within 3% in two cells.", "cautions": ["Some of these results are doubtful; see the notes after them."], "at_300_k_w_per_m_k": 0.514, "its_standard_error_over_the_cells": 0.01, "by_cell_at_300_k_w_per_m_k": {"1": 0.536, "2": 0.544, "3": 0.503, "4": 0.526, "5": 0.493, "6": 0.479}, "thermal_diffusivity_at_300_k_mm2_per_s": 0.248, "by_temperature_w_per_m_k": {"100 K": 0.311, "150 K": 0.392, "200 K": 0.447, "250 K": 0.486, "300 K": 0.514, "400 K": 0.549, "500 K": 0.568, "600 K": 0.58}, "notes_on_the_results": {"cautions": ["In cell 1, some interpolated modes away from Γ are imaginary, and are left out."]}}, "minimum_thermal_conductivity": {"method": "Cahill and Pohl's formula, for comparison, with the speeds of sound from Voigt's averages of VASP's r²SCAN+rVV10 elastic constants. For those a learned potential proposed how the ions follow a strain.", "known_error": "For about 75 oxides and nitrides, the value at 300 K was a median 1.0 times the measured one, and 0.7 to 1.6 for eight in ten. Such cells' Young's moduli average about a fifth under the measured ones, so the speeds are probably a tenth low.", "longitudinal_and_transverse_speeds_km_per_s": [3.48, 1.91], "at_300_k_w_per_m_k": 0.62, "at_high_temperature_w_per_m_k": 0.65}, "thermodynamics": {"method": "Our harmonic sums over the same r²SCAN+rVV10 modes of our DFT code, at constant volume.", "known_error": "They weren't checked against measurements. They leave out anharmonicity, expansion, the glass transition and the configurational entropy.", "heat_capacity_j_per_g_k": {"100 K": 0.187, "150 K": 0.257, "200 K": 0.308, "250 K": 0.346, "300 K": 0.374, "400 K": 0.41, "500 K": 0.431, "600 K": 0.444}, "vibrational_entropy_at_300_k_j_per_k_and_mole_of_atoms": 24.0, "zero_point_energy_mev_per_atom": 61.4}, "vibrations": {"method": "Our sums over the same harmonic r²SCAN+rVV10 modes and Allen–Feldman diffusivities of our DFT code, with the cells pooled. A participation ratio is 1 where all atoms share a mode's energy equally.", "known_error": "They weren't checked against measurements. In four cells of various glasses, VASP's wavenumbers agreed within about 5 cm⁻¹ (root mean square). So small a cell describes the lowest band poorly, and overstates a localised mode's participation ratio.", "columns": ["per cent of the modes", "their mean diffusivity in mm²/s", "per cent of the conductivity at 300 K", "their mean participation ratio at Γ", "per cent of the infrared intensity at Γ, by the Born charges of every cell"], "by_wavenumber_per_cm": {"0 to 50": [4.2, 0.55, 11.8, 0.27, 0.4], "50 to 100": [11.4, 0.355, 20.5, 0.3, 1.7], "100 to 150": [11.9, 0.277, 16.4, 0.36, 3.4], "150 to 200": [10.3, 0.233, 11.6, 0.39, 5.1], "200 to 250": [8.8, 0.204, 8.4, 0.38, 6.2], "250 to 300": [7.7, 0.194, 6.7, 0.32, 8.7], "300 to 350": [7.1, 0.2, 6.0, 0.31, 9.1], "350 to 400": [5.8, 0.204, 4.6, 0.24, 8.6], "400 to 450": [4.6, 0.193, 3.3, 0.18, 6.6], "450 to 500": [3.7, 0.153, 1.9, 0.15, 4.9], "500 to 550": [3.2, 0.107, 1.1, 0.13, 4.8], "550 to 600": [3.2, 0.159, 1.4, 0.11, 9.7], "600 to 650": [3.6, 0.166, 1.5, 0.13, 9.3], "650 to 700": [4.9, 0.194, 2.1, 0.17, 11.2], "700 to 750": [4.3, 0.195, 1.7, 0.18, 5.5], "750 to 800": [4.1, 0.127, 1.0, 0.13, 3.4], "800 to 850": [1.2, 0.062, 0.1, 0.05, 1.3], "850 to 900": [0.2, 0.013, 0.0, 0.03, 0.2]}}, "dielectric_response": {"method": "Perturbation theory in r²SCAN+rVV10 by our DFT code, on a shifted 2×2×2 mesh, with the ions' part from the harmonic modes at Γ. One soft mode can dominate that part in a cell, so these are medians over every cell.", "known_error": "These weren't themselves checked against measurements. In 356 oxide cells both constants were a median 2% above those of a method in VASP, whose static constant erred by about 25% against measured oxides. That one was 1.6 to 1.8 times too high for five of nine films with much La or Zr, and only 0.4 to 0.6 of the four highest measured constants, those of Nb₂O₅, SrTa₂O₆, LaLuO₃ and a bismuth borate.", "electronic_dielectric_constant": 4.07, "static_dielectric_constant": 18.0, "mean_born_charges_e": {"Ga": 3.1, "La": 4.3, "O": -2.1, "Te": 3.8}}, "run_times": ["r²SCAN+rVV10 relaxation, perturbation theory with a field and Allen–Feldman sums in our DFT code, 6 runs (97 to 100 atoms): 715 to 941 s each on 16 vCPUs (AMD EPYC)."]}